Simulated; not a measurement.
{"formula": "Ta4Nb5Mo", "space_group": "P4/mmm", "property": "optical response and colour of a metal", "method": {"name": "r²SCAN", "program": "dft", "known_error": "In our tests on 21 metals, its reflectance near 633 nm missed the measured one by 4 percentage points in the median, but by 19 to 28 in copper, TiN and AuAl₂, and in an earlier test by 38 in VN."}, "notes": ["The spectrum is that of independent particles, without local fields or spin–orbit coupling. The free electrons' damping isn't calculated, but taken as 0.1 eV. The transitions between bands are smeared by 0.1 eV, and their lifetimes, which would smooth peaks and dips, are left out.", "A reflectance is a flat surface's at normal incidence, and the colour is that of its mirror reflection in daylight. They and ε are means over polarisations. The film is free-standing and has that mean ε, and the sunlight is AM1.5G. The sphere is far smaller than the wavelength, and a value for a range is a mean over photon energy.", "The lowest plasmon is taken as the first energy at which ε₁ rises through zero with an ε₂ under 2, or under 5 if that zero is sharp. The strongest peak of energy loss can lie far higher. Over 8 eV ε₁ often grazes zero, so the plasmon can be many eV wide, and another zero could have counted. Its energy hasn't been tested against measurement."], "values": {"unscreened_plasma_energy_of_free_electrons_eV": 7.68, "least_unscreened_plasma_energy_over_polarisations_eV": 6.61, "polarisation_of_plasmon_and_onset": "across c", "lowest_plasmon_eV": 13.87, "interband_onset_eV": null, "reflectance_percent": {"450 nm": 53, "550 nm": 51, "633 nm": 52, "650 nm": 53}, "permittivity_at_633_nm": {"ε1": -1.3, "ε2": 17}, "interband_ε2": {"0.5 eV": 41, "0.75 eV": 16, "1 eV": 11, "1.25 eV": 10, "1.5 eV": 12, "2 eV": 16, "3 eV": 19, "5 eV": 23}, "plasmonic_quality_−ε1/ε2_at_633_nm": 0.08, "colour_CIELAB": {"L*": 77, "a*": 1, "b*": -1, "C*": 2}, "sunlight_absorbed_by_an_opaque_piece_percent": 32, "daylight_through_a_10_nm_film_percent": 25, "width_of_hyperbolic_range_eV": 0.0, "absorption_of_a_small_sphere_in_water_um2_per_um3": {"400 to 700 nm": 14, "700 to 1350 nm": 5.1}, "mean_interband_ε2_from_800_to_2500_nm": 15}, "structure": {"cell": {"a": 3.278, "c": 16.517}, "sites": [["Ta", "2g", 0, 0, 0.101], ["Ta", "2g", 0, 0, 0.3019], ["Nb", "1c", 0.5, 0.5, 0], ["Nb", "2h", 0.5, 0.5, 0.2018], ["Nb", "2h", 0.5, 0.5, 0.4051], ["Mo", "1b", 0, 0, 0.5]], "relaxed_in": "r²SCAN", "starting_structure": "a calculated one from the Alexandria database"}, "ground_state": {"method": "r²SCAN", "program": "dft", "energy_above_hull_meV_per_atom": 29, "magnetic_order": "none"}, "notes_on_the_results": {"notes": ["The free electrons' plasma energy is 7.68 eV (8.2 across c and 6.6 along c). The plasmon is given for light polarised across c, where the crystal conducts best. That polarisation's ε₁ first rises through zero at 2.19 eV, but with an ε₂ of 18 that is too damped to count as a plasmon. The lowest zero that is sharp, or has little loss, is the plasmon at 13.87 eV.", "Up to 8 eV, the mean ε₂ of the transitions between bands has local peaks of 20 at 2.8 eV and 23 at 5.0 eV. For light polarised across c, the ε₂ of the transitions between bands is already over 1 at 0.3 eV, the lowest energy that is looked at, so no onset is given. A clear window, in which it stays under 1 just above the plasmon, is looked for only where the plasmon lies under 5 eV.", "At 633 nm, depending on the polarisation, it reflects 53% across c and 51% along c, a contrast of 2 points.", "Between 0.5 and 5 eV, a small sphere of it in water absorbs with its most prominent peak at 4.16 eV, where its cross-section for each volume is 29 μm² per μm³ and ε is 0.81 + 14i for the polarisation that absorbs most. The sphere's plasmon needs ε₁ near −3.5 and a small ε₂.", "From 3.65 eV to 4.04 eV, ε₁ is negative for one polarisation and positive for another, and that is the widest of several such stretches. But to count as hyperbolic it has to be larger in size than ε₂ in both, and no such range is 0.05 eV wide. Within that stretch it comes nearest at 3.88 eV, where ε is −0.50 + 15i across c and 0.90 + 15i along c."]}, "run_times": {"this_property": ["r²SCAN single point with independent-particle optics (10 atoms, 507 k-points, 173 bands, k·p interpolation between the k-points): 2.5 min on 4 vCPUs (AMD EPYC)."]}}